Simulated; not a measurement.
{"formula": "NaBa4Sb3O12", "space_group": "Im-3m", "property": "point defect", "of": {"defect": "Yb on Na's site"}, "method": {"name": "r²SCAN supercell at one k-point, searched from several starting structures in PBEsol, corrected for its size, and set against HSE06's band edges", "program": "VASP 6.6.1, with our DFT code for the band edges and the permittivity, and pydefect 0.10.1 for the correction", "known_error": "Levels of a 4f shell weren't checked against measurement, but in r²SCAN Eu's lay 1.1 and 2.9 eV nearer the valence band, in two crystals, than an empirical model of spectra puts them; formation energies were 0.5 eV off for Schottky and Frenkel pairs, nearly all in halides, and a like calculation of neutral oxygen vacancies was 0.8 eV off."}, "notes": ["Charges from +2 to −1 were calculated, in a supercell of 80 atoms whose images lie 11.7 Å apart. There, at one mean-value k-point, away from Γ, VASP relaxed twelve defect structures with PBEsol, and then, with r²SCAN, the best at each charge that the defect held. A relaxation stops, often at its first step in the second functional, once it is predicted to gain under 4 meV more in the first or 8 meV in the second, and that gain is counted. One that runs out of steps may have up to 50 meV left. The size correction (after Kumagai and Oba) uses a static permittivity of 23.", "Only the nearest neighbours are listed, so longer bonds may be left out.", "The remaining notes are on the crystal's structure and ground state.", "The gap in r²SCAN is typically 20 to 30% too narrow, by our tests."], "caution": "Some of these results are doubtful; see the notes after them.", "values": {"stable_charges": null, "transition_levels": null, "formation_energy_with_fermi_level_at_valence_band_top_eV": null, "formation_energy_with_fermi_level_in_mid_gap_eV": null}, "structure": {"cell": {"a": 8.3}, "sites": [["Na", "2a", 0, 0, 0], ["Ba", "8c", 0.25, 0.25, 0.25], ["Sb", "6b", 0, 0.5, 0.5], ["O", "12d", 0.25, 0, 0.5], ["O", "12e", 0.2724, 0, 0]], "relaxed_in": "r²SCAN", "starting_structure": "a measured one from the Crystallography Open Database"}, "ground_state": {"method": "r²SCAN", "program": "our DFT code", "energy_above_hull_meV_per_atom": 0, "magnetic_order": "none"}, "notes_on_the_results": {"notes": ["The band edges are HSE06's, by our DFT code, 3.6 eV apart. Aligned by the mean electrostatic potential, HSE06's valence-band top lies 0.83 eV below r²SCAN's, and its conduction-band bottom 0.29 eV above r²SCAN's, whose gap is 2.46 eV with the supercell's settings. These values leave out spin–orbit coupling, which hardly changes the ground state's gap. Unless it is said below, a deep level stays put while those edges move, so its depth changes by that edge's shift.", "The defect's levels aren't settled, since at a charge of +2 and −1 a run didn't finish or didn't settle.", "The study goes on without counting those runs of the defect, so none of the numbers below is settled. That leaves no calculated state at a charge of +2 and −1, though one there may be stable. It may lie far lower, so any formation energy below may be far too high, and any charge beyond those that were calculated is a guess. As the Fermi level rises through the gap, the defect's charge goes from +1 to 0. (+1/0) isn't settled: at a charge of 0, not every starting structure settled in the search for a distortion that traps its electron. It isn't known whether the defect can turn negative.", "At a charge of +1, it has 6 O at 2.22 Å, where Na had 6 O at 2.26 Å.", "Formation energy, not settled: −0.57 eV with the Fermi level in mid-gap (−2.36 eV at the valence-band top and 1.21 eV or less at the conduction-band bottom), under the conditions of growth that favour the defect most, with chemical potentials, counted from the elements at 0 K, of −6.57 eV for Yb and −2.78 eV for Na, in equilibrium with solid BaSb₂O₆ from the Materials Project, solid Ba₄Sb₂O₉ (structure by analogy), solid Ba₂Sb₂O₅ from the Materials Project and solid Ba₂YbSbO₆ from the Materials Project. Where the energy is below zero, the defect would form until it had moved the Fermi level.", "At a charge of +2, +1 and −1 at least one starting structure didn't settle, or rearranged the whole cell, and is left out. Where Yb has a partly filled d or f shell, its levels are less sure, since r²SCAN misplaces such a shell. Spin–orbit coupling is left out, though it is strong in the f shell of Yb.", "These further numbers aren't settled. With a calculated band mass of 0.37 free-electron masses, a hydrogen-like model would bind the electron at a charge of 0 by under 0.01 eV."]}, "run_times": {"this_property": ["Our DFT code, r²SCAN single point (20 atoms, 32 k-points): 13 s on 4 vCPUs (Intel Xeon).", "Our DFT code, HSE06 single point (20 atoms, 32 k-points): 36 s on 16 vCPUs (Intel Xeon).", "Our DFT code, r²SCAN single point with band energies (20 atoms, 4×4×4 k-mesh, bands at 4 k-points): 13 s on 4 vCPUs (Intel Xeon).", "Our DFT code, r²SCAN DFPT Γ-point phonons, permittivity and Born charges with their ground state (20 atoms, 4×4×4 k-mesh, further k-points of its own for the field's response): 60 s on 16 vCPUs (Intel Xeon).", "pydefect, finite-size charge corrections, 4 runs: 2 to 3 s each on 4 vCPUs (AMD EPYC), summing to 11 s.", "Its runs, timed or not, include those on the perfect crystal, and any on an element, but not those behind its hull of competing phases."]}}